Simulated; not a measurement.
{"formula": "CuInS2", "space_group": "I-42d", "property": "sound speeds, the Debye temperature, and rough estimates of the thermal conductivity", "method": {"name": "Christoffel's equation for sound, starting from the crystal as relaxed in r²SCAN+D4", "program": "dft", "run_in": "r²SCAN+D4", "by_quantity": ["Debye temperature, longitudinal speed of sound, transverse speed of sound: r²SCAN+D4, from the elastic constants"], "in_general": "The elastic constants, from strained cells in the ground state's own method, give the speeds and the Debye temperature. Cahill's model gives the conductivity of a glass, and Slack's formula a rough one for the crystal, with no scattering calculated and the anharmonicity guessed from Poisson's ratio. In our test on 51 measured crystals, with r²SCAN's elastic constants, Slack's was typically off by a factor of 2.6, either way. The ground state's own program gives the stresses. Our own scripts fit the elastic constants to them, and apply the published formulas."}, "values": {"longitudinal_sound_speed_of_a_polycrystal_in_km/s": 4.83, "shear_sound_speed_of_a_polycrystal_in_km/s": 2.37, "Debye_mean_of_the_sound_speeds_in_km/s": 2.63, "highest_sound_speed_in_any_direction_in_km/s": 5.17, "lowest_sound_speed_in_any_direction_in_km/s": 1.8, "acoustic_impedance_of_a_polycrystal_in_MRayl": 23.2, "Debye_temperature_from_the_elastic_constants_in_K": 284, "least_lattice_thermal_conductivity_at_300_K_by_Cahill's_model_in_W/(m_K)": 0.65, "lattice_thermal_conductivity_at_300_K_by_Slack's_formula_in_W/(m_K)": 2.3}, "structure": {"cell": {"a": 5.498, "c": 11.098}, "sites": [["Cu", "4a", 0, 0, 0], ["In", "4b", 0, 0, 0.5], ["S", "8d", 0.2213, 0.25, 0.125]], "relaxed_in": "r²SCAN+D4", "starting_structure": "a measured one from the Crystallography Open Database"}, "notes_on_the_results": {"notes": ["Sound, from the elastic constants by the DFT code's r²SCAN+D4: in a polycrystal 4.83 km/s lengthwise and 2.37 in shear, from a bulk modulus of 76.2 GPa, a shear modulus of 27.0 GPa and a density of 4.80 g/cm³. Its acoustic impedance is 23.2 MRayl.", "The three waves' speeds in km/s are 4.48, 2.88 and 2.79 along a; 4.53, 2.88 and 2.88 along c. Over all directions they range from 1.80 to 5.17.", "Debye temperature: 284 K, from a mean speed of 2.63 km/s, which is over the single crystal's directions and weights the slowest waves most.", "Cahill's model gives 0.65 W/(m K) at 300 K for the conductivity that its lattice would have as a glass, which is roughly the least that it could have.", "Slack's formula gives 2.3 W/(m K) at 300 K, for 8 atoms in the primitive cell and a Grüneisen parameter of 2.06, which is only guessed from Poisson's ratio, 0.34. No scattering of phonons was calculated.", "A scan of these strained cells with the program dftd4 found no sharp step in D4."]}, "run_times": {"this_calculation": ["r²SCAN+D4 relaxation in a fixed cell for the elastic constants, 5 runs (8 atoms, 13×13×13 k-mesh): from 71 s (3 steps) to 5.0 min (5 steps) on 16 vCPUs, summing to 10 min.", "dftd4, D4 dispersion coefficients under strain (8 atoms): 1 s on 4 vCPUs (Intel Xeon).", "Together these used 2.8 vCPU-hours."]}}